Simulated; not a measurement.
{"formula": "AgZn2InS4", "space_group": "I-42m", "property": "point defect", "of": {"defect": "Zn on Ag's site"}, "method": {"name": "r²SCAN supercell at one k-point, searched from several starting structures in PBEsol, corrected for its size, and set against HSE06's band edges", "program": "VASP 6.6.1, with our DFT code for the band edges and the permittivity, and pydefect 0.10.1 for the correction"}, "notes": ["Charges from +1 to −1 were calculated, in a supercell of 48 atoms whose images lie 10.5 Å apart. There, at one mean-value k-point, away from Γ, VASP relaxed eight defect structures with PBEsol, and then, with r²SCAN, the best at each charge that the defect held. A relaxation stops, often at its first step in the second functional, once it is predicted to gain under 4 meV more in the first or 8 meV in the second, and that gain is counted. One that runs out of steps may have up to 50 meV left. The size correction (after Kumagai and Oba) uses a static permittivity of 9.1 to 9.3 by axis.", "Only the nearest neighbours are listed, so longer bonds may be left out.", "The remaining notes are on the crystal's structure and ground state.", "r²SCAN puts Cu's and Ag's filled d levels too high, so such a compound's gap is typically 0.6 to 1.1 eV too narrow, and can close."], "caution": "Some of these results are doubtful; see the notes after them.", "values": {"host_band_gap_eV": 2.18, "stable_charges": [1, 0], "transition_levels": [{"charges": "+1/0", "above_valence_band_eV": 2.15, "below_conduction_band_eV": 0.03, "kind": "shallow donor"}], "formation_energy_with_fermi_level_at_valence_band_top_eV": {"+1": -1.06, "0": 1.08}, "formation_energy_with_fermi_level_in_mid_gap_eV": 0.02, "growth_for_these_energies": {"favours_the_defect": "most", "chemical_potentials_from_elements_at_0_K_eV": {"Zn": -1.28, "Ag": 0.0}, "in_equilibrium_with": ["the phases into which the crystal would decompose, in its place", "elemental Ag", "solid ZnS from the Materials Project", "solid AgInS₂ from the Materials Project", "solid AgIn₅S₈ from the Materials Project"]}, "opposite_growth": {"chemical_potentials_from_elements_at_0_K_eV": {"Zn": -1.93, "Ag": -0.17}, "in_equilibrium_with": ["the phases into which the crystal would decompose, in its place", "solid ZnS from the Materials Project", "solid AgS₂ (structure by analogy)", "solid Ag₂S from the Materials Project"], "adds_to_formation_energy_eV": 0.48}}, "structure": {"cell": {"a": 5.588, "c": 11.236}, "sites": [["Ag", "2a", 0, 0, 0], ["Zn", "4d", 0, 0.5, 0.25], ["In", "2b", 0, 0, 0.5], ["S", "8i", 0.2455, 0.2455, 0.3637]], "relaxed_in": "r²SCAN", "starting_structure": "a calculated one, made by putting other elements into a structure from the Materials Project or the Crystallography Open Database and relaxing it with the learned potential PET-OMat"}, "ground_state": {"method": "r²SCAN", "program": "our DFT code", "energy_above_hull_meV_per_atom": 18, "magnetic_order": "none"}, "notes_on_the_results": {"notes": ["Aligned by the mean electrostatic potential, HSE06's valence-band top lies 0.46 eV below r²SCAN's, and its conduction-band bottom 0.20 eV above r²SCAN's, whose gap is 1.52 eV with the supercell's settings. Unless it is said below, a deep level stays put while those edges move, so its depth changes by that edge's shift.", "The level (+1/0) is shallow: no deeper state of its electron was found by a search that began in PBEsol, and a hydrogen-like model with a calculated band mass of 0.18 free-electron masses binds it by roughly 0.03 eV.", "At a charge of +1, it has 4 S at 2.37 Å, where Ag had 4 S at 2.53 Å.", "These energies put the crystal 18 meV per atom above its competing phases of other formulas, which is within the functional's error, so it is taken as level with them, which narrows the chemical potentials' range or fixes them.", "At a charge of −1 the extra electrons spread widely from each of the search's usual starting structures that settled in PBEsol, whose conduction band lies too low. So two distorted starting structures were relaxed again at a k-point where that band lies 0.38 eV higher. The lowest structure that kept those electrons localised was relaxed in r²SCAN at the usual k-point, and kept them there too.", "With the Fermi level at the valence-band top, the formation energy is 4.42 eV at a charge of −1. By these runs that charge is never stable, and in a larger cell the defect may not keep it.", "With the Fermi level less than 1.06 eV above the valence-band top its energy is below zero, so it would form until it had pushed the Fermi level back."], "on_the_method": {"known_error": "This sort of defect wasn't checked systematically, but donors' levels deeper than 0.1 eV were 0.4 eV from measured ones on average, and anion vacancies' 0.6 eV; formation energies were 0.5 eV off for Schottky and Frenkel pairs, nearly all in halides, and a like calculation of neutral oxygen vacancies was 0.8 eV off."}}, "run_times": {"this_property": ["Our DFT code, r²SCAN single point (8 atoms, 75 k-points): 9 s on 4 vCPUs (AMD EPYC).", "Our DFT code, HSE06 single point (8 atoms, 75 k-points): 25 s on 16 vCPUs (AMD EPYC).", "Our DFT code, r²SCAN single point with band energies (8 atoms, 147 k-points, bands at 4 k-points): 10 s on 4 vCPUs (AMD EPYC).", "Our DFT code, r²SCAN DFPT Γ-point phonons, permittivity and Born charges with their ground state (8 atoms, 5×5×5 k-mesh, 7×7×7 k-mesh for the density and further k-points of its own for the field's response): 28 s on 16 vCPUs (AMD EPYC).", "pydefect, finite-size charge corrections, 11 runs: 2 to 3 s each on 4 vCPUs, summing to 30 s.", "Its runs, timed or not, include those on the perfect crystal, and any on an element, but not those behind its hull of competing phases."]}}